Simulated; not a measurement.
{"step": "Si2Cl6* → SiCl2SiCl3* + Cl*", "covered_by": "(EtCp)*, 3 in the cell, or 1.9 a nm²", "abbreviations": {"EtCp": "ethylcyclopentadienyl, C7H9"}, "face": "NiSi(111)", "about": "Part of a network of reactions for the thermal atomic layer deposition of NiSi on itself. The slab was cut from the crystal at rev-vdW-DF2's lattice (a = 5.156, b = 3.364, c = 5.600 Å), and is 8.2 Å thick, with its lowest 57% of atoms held and Ni and Si outermost. In rev-vdW-DF2 it had the lowest surface energy, by only 1 to 3%, of 39 endings of 9 low-index faces that aren't polar, each in its smallest cell, at chemical potentials midway between those of the film's equilibria with its two neighbouring solids. In rev-vdW-DF2's tests of this slab with Cl, CO and an adatom, a finer k-mesh than the energies' moved an energy of adsorption by up to 0.01 eV (0.8%), a wider cell (where the site was the same) by 0.009 eV (0.7%), and more held layers by 0.03 eV (2.3%), where the percentages are of those energies' mean size.", "method": "Plane-wave PAW DFT in our DFT code. rev-vdW-DF2 made the structures and vibrations, from starts that learned potentials proposed, and r²SCAN+rVV10, optB88-vdW and RPBE are single points on those structures. optB88-vdW is close kin to rev-vdW-DF2, so their agreement shows little. RPBE has no dispersion, so it binds large fragments too weakly, to the slab and to each other. A star marks what is adsorbed. Energies are electronic, with no zero-point energy unless they say so. PET-MAD ran with D3 dispersion. The slab is Ni56Si64, with its lowest 68 atoms held, in a cell of 1.54 nm² by 30 Å, with a dipole correction. Its k-mesh is 2×2 shifted for structures and 3×3 shifted for energies, which are extrapolated from a Gaussian smearing of 0.2 eV. Each energy had a search for lower electronic states. rev-vdW-DF2's also tested for a magnet, and the other methods have spin only where it found one. In a bond or a structure the slab's atoms are marked (s) and the layer's (l), and z is from the slab's highest atom under the layer alone. Atoms count as bonded within 1.22 times the sum of their covalent radii plus 0.1 Å, and hollows of different stacking aren't told apart. Wavenumbers are with the slab held still, so by the reduced mass the stretch of a bond to one of its atoms is too low, by up to about half where that atom is much the lighter. The layer is held still too, so the stretch of a heavy atom's bond to one of its light atoms can be several times too low. The layer's copies are spectators, and whatever the equation names is added to them. Every structure has that same count, which stay whole on the slab but are arranged anew, and its energy is taken against the layer alone, as its own search arranged it, which needn't be the lowest way. What is added can squeeze the spectators into the rest of a small cell, which can cost more than on a wide face at this coverage. Only a metal atom that is added, bare or in a complex, may bond to spectators, and not if one of its ligands is their like. Any other bond to one counts as another species, and so as another step. Whether such a layer would form, or last at a process's temperature, isn't tested here. Each reactant and product is at its lowest found, in a cell of its own with the whole layer. But Si2Cl6* was sought by landing the free molecule, so a lower form may lie behind a barrier. A path may pass through such a form, and the values still count from the given one.", "the_layer_alone_in_rev-vdW-DF2": {"copies_by_their_bonds": {"C to 1 Si (×3)": 3}}, "search": "The learned potential PET-MAD began 18 scans and 40 guesses with the bonds half made, tried tops in 64 further arrangements of the spectators, and refined the lowest. DFT tried 3 of its lowest paths, and a lower one may exist. Moves between sites, of the spectators too, are taken to be faster than the step.", "known_errors": ["Against 15 barriers of small molecules on Ru, Rh, Ir and NiAl, derived from measurements (three are those of functionals that match molecular beams, one of them RPBE), the mean absolute error was 0.41 eV (46% of the mean size) in rev-vdW-DF2, 0.50 (55%) in r²SCAN+rVV10, 0.35 (39%) in optB88-vdW and 0.16 (18%) in RPBE. On average rev-vdW-DF2 put the 7 from the gas 0.56 eV (77%) too low, the 5 splittings on the surface 0.29 eV (31%) too low and the 3 recombinations 0.28 eV (22%) too high. In rev-vdW-DF2, 29 differences between them of over 0.2 eV (0.87 on average) were 58% off, and 86% had the right sign. So rev-vdW-DF2 missed our pass mark (0.2 eV and 25%, with differences under 50% off and 85% right in sign). RPBE met it. Trends between faces are barely tested. No measured case had a halogen, a precursor or a large ligand, or was on Mo or a silicide.", "That check is of clean faces. Among spectators only two values were checked, water's binding among O on Ru and CO's barrier to burning among O on Rh (with 0.44 of a layer, against the measured 0.5), and the mean absolute error was 0.18 eV (20% of the mean size) in rev-vdW-DF2, 0.33 (37%) in r²SCAN+rVV10, 0.18 (21%) in optB88-vdW and 0.27 (30%) in RPBE. These are too few for a pass.", "A lower arrangement may exist. A fragment that is no step's reactant has seldom had such a start.", "Of 161 random states and tops on covered faces, a search twice as long from another seed found one lower by over 0.1 eV for 29 (18%), by 1.12 eV at most, and only a higher one for 25. It found one for 1 of the 2 that had none.", "In 14 random cases with no spin in the narrower cells, VASP's r²SCAN+rVV10 gave the saddles' heights over their two ends within 0.008 eV of this program's on average (1.0% of their mean size), and 0.04 eV at worst."], "outcome": "The top is a saddle that was converged on DFT's forces, with a negative curvature along its mode. DFT relaxations from its two sides gave the structures before and after it. Those could stop at 0.05 eV/Å, so either may be a shelf and no true minimum.", "top_above_the_reactants_eV": {"covered": {"rev-vdW-DF2": 0.58, "r²SCAN+rVV10": 0.8, "optB88-vdW": 0.57, "RPBE": 0.82, "range": "0.25 eV, 36% of their mean size (0.23 eV without RPBE)"}, "clean": {"rev-vdW-DF2": 0.41, "r²SCAN+rVV10": 0.53, "optB88-vdW": 0.45, "RPBE": 0.88}}, "top_above_the_free_molecule_eV": {"covered": {"rev-vdW-DF2": -0.02, "r²SCAN+rVV10": 0.18, "optB88-vdW": -0.27, "RPBE": 1.18, "range": "1.45 eV, 352% of their mean size (0.45 eV without RPBE)", "signs": "differ"}, "clean": {"rev-vdW-DF2": -0.13, "r²SCAN+rVV10": -0.05, "optB88-vdW": -0.26, "RPBE": 1.27}}, "rates": {"about": "By transition-state theory, at kT/h over the highest in free energy of the top and the two sides, with no tunnelling, diffusion or count of equivalent paths. Where two fragments meet, a constant is per site, and is to be multiplied by both coverages. The adsorbate's atoms vibrate harmonically on a rigid slab, with imaginary modes and those under 50 cm⁻¹ raised to that, which understates the entropy of what is loosely bound. They leave out the layer's own vibrations and the entropy of its arrangements. The products apart have no energy here, so no rise to them is counted.", "°C": [200, 300, 400], "forward": {"rev-vdW-DF2_zero_point_change_to_the_top_eV": -0.05, "rev-vdW-DF2_prefactor_over_the_top_at_300_°C_per_s": "1.5e+13", "log10_rate_constant_per_s": {"rev-vdW-DF2": [7.5, 8.5, 9.3], "r²SCAN+rVV10": [5.2, 6.6, 7.6], "optB88-vdW": [7.5, 8.6, 9.3], "RPBE": [4.9, 6.4, 7.5], "range": [2.6, 2.2, 1.8], "range_without_RPBE": [2.3, 2.0, 1.7]}}, "from_the_gas": {"about": "Of an ideal gas that is trapped at every collision, and then either leaves or takes this step, on 15 sites a nm². It assumes a free way to where the path begins, which may be a ready hole in the layer, so the real chance may be orders of magnitude lower.", "collisions_per_site_and_s_at_10_Pa": [4900.0, 4500.0, 4100.0], "log10_chance_per_collision_if_the_way_in_is_free": {"rev-vdW-DF2": [-3.6, -3.5, -3.4], "r²SCAN+rVV10": [-5.8, -5.3, -4.9], "optB88-vdW": [-1.1, -1.4, -1.6], "RPBE": [-16.5, -14.1, -12.4], "range": [15.4, 12.7, 10.8], "range_without_RPBE": [4.7, 3.9, 3.3]}}}, "in_rev-vdW-DF2": {"apart": {"Si2Cl6*": "it lies clear of the slab", "Cl*": "Cl to 1 Si"}, "along_the_path": {"before": {"eV_against_the_top_on_the_structures_mesh": -0.51, "parting_Si5–Cl7_Å": 2.05, "bonded": "it lies clear of the slab"}, "top": {"eV_against_the_top_on_the_structures_mesh": 0.0, "parting_Si5–Cl7_Å": 2.52, "bonded": "Cl to 1 Si"}, "after": {"eV_against_the_top_on_the_structures_mesh": -0.17, "parting_Si5–Cl7_Å": 3.4, "bonded": "Cl to 1 Si"}}, "at_the_top": {"bonds_to_the_slab_Å": {"Cl7–Si(s)": [2.33]}, "own_bonds_Å": {"Cl1–Si2": 2.07, "Si2–Cl3": 2.08, "Si2–Cl4": 2.07, "Si2–Si5": 2.38, "Si5–Cl6": 2.1, "Si5–Cl7": 2.52, "Si5–Cl8": 2.09}, "bader_charge_e": -0.72, "bader_charges_e": {"Cl1": -0.72, "Si2": 1.97, "Cl3": -0.75, "Cl4": -0.73, "Si5": 1.58, "Cl6": -0.72, "Cl7": -0.63, "Cl8": -0.73}, "work_function_eV": {"the_layer_alone": 3.83, "with_it": 4.61}, "wavenumbers_cm-1": "139i 19 21 28 32 38 41 54 59 76 111 115 121 128 165 175 185 226 318 440 494 505 534 548", "to_the_nearest_spectators_Å": ["Cl3–H(l) 2.79", "Cl3–H(l) 2.88", "Cl7–H(l) 2.99"], "structure_Å": "Cl1 0.00 0.00 6.18; Si2 1.12 1.09 4.83; Cl3 0.25 0.81 2.96; Cl4 0.90 3.10 5.28; Si5 3.42 0.54 4.52; Cl6 4.48 1.38 6.12; Cl7 4.36 0.63 2.19; Cl8 3.44 -1.53 4.79; Si(s) 4.99 0.21 -0.02; H(l) -0.96 -1.61 2.26; H(l) -2.30 2.14 3.16; H(l) 3.64 3.43 2.93"}}, "notes": ["Some of the clean face's values are from a cell of another width.", "In RPBE the reactant lies above the free molecule at this structure, so barriers and rates from that state mean little there."], "doubts": ["Some of these results are doubtful; see the notes after them."], "notes_on_the_results": {"doubts": ["Past the top one product has yet to bond to the surface. DFT didn't follow the rest of the way, so the barrier may be too low."]}, "run_times": ["a search for a fragment's layers with the learned potential PET-MAD (200 atoms): 2,948 s on 16 vCPUs (AMD EPYC).", "anneals by molecular dynamics, and relaxations with a learned potential, and not DFT (168 atoms): 89 s on one shared H100.", "relaxations with a learned potential, and not DFT (168 atoms): 2 s on one shared H100.", "rev-vdW-DF2 relaxation of a slab in our DFT code, 4 runs (168 atoms): 301 to 651 s each on 16 vCPUs (AMD EPYC).", "rev-vdW-DF2 single point on a slab in our DFT code, with a search for lower electronic states, 4 runs (168 to 176 atoms): 118 to 1,881 s each on 16 vCPUs (AMD EPYC, Intel Xeon).", "a search for a fragment's poses with the learned potential PET-MAD (128 atoms): 609 s on 16 vCPUs (AMD EPYC).", "a search for a step's saddles with the learned potential PET-MAD, 2 runs (128 to 176 atoms): 1,497 to 3,591 s each on 16 vCPUs (AMD EPYC).", "a search for a fragment's poses among spectators with the learned potential PET-MAD (176 atoms): 901 s on 16 vCPUs (AMD EPYC).", "rev-vdW-DF2 search for a saddle and its ends in our DFT code, with the learned potential PET-MAD choosing the steps (176 atoms): 2,526 s on 16 vCPUs (AMD EPYC).", "r²SCAN+rVV10 single point on a slab in our DFT code, with a search for lower electronic states, 2 runs (168 to 176 atoms): 315 to 370 s each on 16 vCPUs (AMD EPYC).", "optB88-vdW single point on a slab in our DFT code, with a search for lower electronic states, 2 runs (168 to 176 atoms): 113 to 239 s each on 16 vCPUs (AMD EPYC, Intel Xeon).", "RPBE single point on a slab in our DFT code, with a search for lower electronic states, 2 runs (168 to 176 atoms): 124 to 182 s each on 16 vCPUs (AMD EPYC, Intel Xeon).", "rev-vdW-DF2 force constants of an adsorbate by finite differences in our DFT code, 2 runs (176 atoms): 733 to 1,328 s each on 16 vCPUs (AMD EPYC, Intel Xeon)."]}